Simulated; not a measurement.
{"formula": "Y2SbP", "space_group": "R-3m", "property": "relaxed structure and formation energy", "method": {"name": "r²SCAN+rVV10", "program": "dft"}, "notes": ["A learned potential took the relaxation's first steps, and DFT finished it. No distortion of lower symmetry was looked for, except any that an order of spins or orbitals brings, so the crystal may be unstable against one.", "The values with spin–orbit coupling rest on a further run, with no atom moved. All the others leave it out.", "The hull is built from a list of measured and predicted phases of these elements, in the same method. Most of those were relaxed by a learned potential and then loosely by DFT, which in a few left the potential's cell as it was.", "In our tests the cohesive energies of 22 transition metals missed by 0.4 eV per atom on average, and a compound carries its elements' errors in proportion.", "The states at the Fermi level are averaged over about 0.1 eV.", "Our list of phases has no other structure of this formula, so none was compared."], "structure": {"cell": {"a": 4.158, "c": 20.777}, "sites": [["Y", "6c", 0, 0, 0.2422], ["Sb", "3a", 0, 0, 0], ["P", "3b", 0, 0, 0.5]], "relaxed_in": "r²SCAN+rVV10", "before_relaxation": {"source": "a calculated one from the Alexandria database", "space_group": "R-3m", "cell": {"a": 4.161, "c": 20.935}, "sites": [["Y", "6c", 0, 0, 0.2415], ["Sb", "3a", 0, 0, 0], ["P", "3b", 0, 0, 0.5]]}}, "values": {"formation_energy_eV_per_atom": -1.607, "energy_above_hull_meV_per_atom": 38, "cohesive_energy_eV_per_atom": 5.36, "band_gap_eV": 0.0, "states_at_fermi_level_per_eV_per_atom": 0.13, "unenhanced_sommerfeld_coefficient_mJ_per_K2_per_mol_of_atoms": 0.3, "density_g_per_cm3": 5.29, "volume_Å3_per_atom": 25.92, "magnetic_order": "none", "formation_energy_with_spin_orbit_eV_per_atom": -1.609, "band_gap_with_spin_orbit_eV": 0.0, "states_at_fermi_level_with_spin_orbit_per_eV_per_atom": 0.13, "dimensions_of_bonding": 3, "is_polar": false, "nearest_neighbours_Å": {"Y–P": 2.87, "Y–Sb": 3.06}, "neighbours": {"Y": "3 P at 2.87 Å and 3 Sb at 3.06 Å", "Sb": "6 Y at 3.06 Å [octahedron, angles 86 to 94°]", "P": "6 Y at 2.87 Å [PY₆ octahedron]"}, "shortest_distances_of_other_pairs_Å": {"Y–Y": 3.95}, "lowest_mixture_of_other_formulas": [{"formula": "YP", "space_group": "Fm-3m", "share_of_atoms": 0.5, "formation_energy_eV_per_atom": -1.885, "structure_is_from": "the Materials Project"}, {"formula": "YSb", "space_group": "Fm-3m", "share_of_atoms": 0.5, "formation_energy_eV_per_atom": -1.405, "structure_is_from": "the Materials Project"}], "energy_above_that_mixture_meV_per_atom": 38}, "notes_on_the_results": {"notes": ["Through its 3 P, Y shares edges with 3 Y, and corners with 9 Y (Y–P–Y 93 to 180°). That count leaves out Sb.", "The formation energy is relative to hcp Y (ferromagnetic in r²SCAN+rVV10, unlike the real metal; the moments lower that metal by about 40 meV per Y atom), rhombohedral Sb and black P (measured enthalpies usually start from red P or else from white P, which lies higher).", "No lower state came from starting with parallel spins.", "Its electrons could fill whole bands, but these overlap the next by at least 1.12 eV."], "on_the_method": {"known_error": "On compounds with a large volume per atom in our tests, it missed measured formation enthalpies by 0.06 eV per atom and volumes by 1.7% on average. Its competing phases and elements may have used any of our builds. Put on one zero, their energies agreed within 0.13 meV per atom in nine of ten, but about one magnetic run in fifty ended in another state."}}, "run_times": {"relaxation_and_ground_state": ["The learned potential PET-MAD, first guess at the structure, which DFT may not use (4 atoms): 11 s on 4 vCPUs (AMD EPYC).", "r²SCAN+rVV10 single point, 4 runs (4 atoms): from 4 s (338 k-points, light settings) to 9 s (338 k-points, spin-polarised, light settings) on 4 vCPUs (AMD EPYC), summing to 29 s.", "r²SCAN+rVV10 relaxation (4 atoms, 392 k-points, 4 steps): 7 s on 4 vCPUs (AMD EPYC).", "r²SCAN+rVV10 relaxation (4 atoms, 2,048 k-points, 4 steps): 12 s on 16 vCPUs (AMD EPYC).", "r²SCAN+rVV10 single point with band energies (4 atoms, 500 k-points, bands at 213 k-points): 9 s on 4 vCPUs (AMD EPYC).", "r²SCAN+rVV10 single point with density of states (4 atoms, 1,372 k-points): 14 s on 4 vCPUs (AMD EPYC).", "r²SCAN+rVV10+SOC single point with density of states (4 atoms, 1,372 k-points): 12 s on 16 vCPUs (AMD EPYC).", "Together these used 11 vCPU-minutes."]}}